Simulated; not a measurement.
{"formula": "CuSbSe2", "space_group": "Pnma", "property": "band gap under pressure", "method": {"name": "r²SCAN+rVV10, from cells of slightly less and more volume with the shape and atoms relaxed, at 0 K", "program": "dft", "known_error": "In our tests of r²SCAN on nine mostly stiff crystals without moments, the gap's dE/d ln V was on average 1.0 eV from the measured one and its dE/dP 7 meV per GPa, though a soft crystal's error per GPa can be many times that."}, "notes": ["Its molecules, chains or layers are only weakly bound to one another, so the modulus, and any slope per GPa, is rough.", "The slopes leave out spin–orbit coupling, which can change them.", "The remaining notes are on the crystal's structure and ground state.", "r²SCAN+rVV10 puts Cu's and Ag's filled d levels too high, so such a compound's gap is typically 0.6 to 1.1 eV too narrow, and can close."], "values": {"gap_slope_with_pressure_meV_per_GPa": null, "gap_slope_with_log_volume_eV": null, "least_direct_gap_slope_with_log_volume_eV": -2.59, "hydrostatic_bulk_modulus_GPa": 49.1}, "structure": {"cell": {"a": 6.347, "b": 3.969, "c": 14.923}, "sites": [["Cu", "4c", 0.2462, 0.25, 0.1716], ["Sb", "4c", 0.2749, 0.25, 0.9404], ["Se", "4c", 0.1213, 0.25, 0.3236], ["Se", "4c", 0.3756, 0.25, 0.5972]], "relaxed_in": "r²SCAN+rVV10", "starting_structure": "a calculated one from the Materials Project"}, "ground_state": {"method": "r²SCAN+rVV10", "program": "dft", "energy_above_hull_meV_per_atom": 0, "band_gap_eV": 0.71, "band_gap_with_spin_orbit_eV": 0.67, "magnetic_order": "none"}, "notes_on_the_results": {"notes": ["With 2% less and more volume (steps of 0.02 in ln V), and the shape and atoms relaxed, the pressure changes by +1.05 and −0.92 GPa, which is a bulk modulus of 49.1 GPa. Each 1% of volume changes a by 0.32%, b by 0.26% and c by 0.41%.", "The r²SCAN+rVV10 gap changes by −36 meV when squeezed and by +19 meV when stretched. Those make no single slope, as the bottom of the conduction bands moves to another k-point when stretched. The squeezed side alone gives a dE/d ln V of 1.81 eV and the stretched side 0.97, and neither counts as a result.", "The least direct gap changes by +51 meV when squeezed and by −53 meV when stretched, so its dE/d ln V is −2.59 eV and its dE/dP is 52.9 meV per GPa."]}, "run_times": {"this_property": ["r²SCAN+rVV10 relaxation in a fixed cell, 6 runs (16 atoms, 112 k-points): from 13 s (1 step) to 50 s (7 steps) on 16 vCPUs (AMD EPYC), summing to 3.3 min.", "r²SCAN+rVV10 single point with band energies, 3 runs (16 atoms): from 10 s (64 k-points, bands at 37 k-points) to 17 s (72 k-points, bands at 39 k-points) on 16 vCPUs, summing to 39 s.", "Together these used 64 vCPU-minutes."]}}